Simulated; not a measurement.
{"material": "amorphous SiO₂/largely crystalline HfO₂ with an oxide layer of 75% Ac and 25% Sr", "family": "dipole layers between amorphous silica and largely crystalline hafnia", "design": {"dopant": "Ac", "codopant": "Sr", "share": 25}, "added_cations_1e14_per_cm2": {"Ac": 5.44, "Sr": 1.81}, "method": "Learned potentials made this structure. NEP89 quenched the two films, and PET-MAD relaxed them, and then, with every mass set to 25 u, melted the middle of the stack at 5000 K, held it at 3200 K for 4.5 ps, cooled it to 1400 K in 9 ps and then to 100 K, and relaxed it. r²SCAN at 500 eV (PAW, Γ point, dipole correction) then relaxed it for up to 12 steps, towards 0.12 eV/Å. Atoms tagged 0 stayed where the potentials put them, and those tagged 2 moved as one body. The undoped stacks' and crystalline oxides' values were calculated beforehand in the DFT code, with the same PAW files. A threshold shift is the vacuum step of a blank, which is the same stack with a layer of HfO₂, less this stack's.", "check_against_measurements": "This method missed its check: for six elements, differences between mean shifts were 0.32 V off, where 0.25 was allowed and predicting no change gives 0.44. That supports a large change's direction, and not its size. The other quantities are unchecked. No measured shift was compared for Ac. Measured with Sr alone, in other stacks: the most negative of five caps of unknown dose (Kirsch et al., Applied Physics Letters, 2008), whose shifts were 0.25 to 0.6 V in size (Sivasubramani et al., VLSI Symposium 2007).", "limits": "There is no silicon channel, gate metal or fixed charge, and the layer was put at the interface by hand. The potentials have no explicit long-range electrostatics. PET-MAD's energies favour large dipoles more than r²SCAN's do, so it probably exaggerates differences between layers. The slab's free faces can set its gap. The melt's height is fixed by an assumed volume for each oxide, which the added thickness mostly repeats.", "note": "This is one small glass. Its step scatters from glass to glass by 0.6 to 1.2 V, depending on the layer, so only the mean of many is a prediction. A state's shares are as the DFT code divides it among the atoms, and another division would give other shares.", "zero_of_the_shifts": "The blank only adds HfO₂ to HfO₂, which should shift nothing, yet its vacuum step lies 0.26 ± 0.05 V from that of the stack with no layer, for an unknown cause. So the zero of these shifts is unsure by about that much, and those from the blank were mostly more negative than the measured ones.", "threshold_shift_of_all_cells_V": {"mean": -0.721, "standard_error": 0.079, "cells": 128, "mean_from_the_stack_with_no_layer": -0.456}, "r2SCAN": {"vacuum_step_hafnia_less_silica_eV": -1.323, "slab_gap_eV": 3.697, "highest_filled_state_shares": {"Si": 0.0, "O": 0.91, "Hf": 0.01, "Sr": 0.01, "Ac": 0.06}, "lowest_empty_state_shares": {"Si": 0.0, "O": 0.39, "Hf": 0.61, "Sr": 0.0, "Ac": 0.0}, "threshold_shift_V": -0.05, "largest_force_left_eV_per_angstrom": 1.594, "dopants": {"Ac": {"effective_coordination_number": 5.73, "oxygen_bond_angstrom": 2.522, "share_of_its_oxygens_on_Si": 0.44, "share_of_its_oxygens_on_Hf": 0.56}, "Sr": {"effective_coordination_number": 4.52, "oxygen_bond_angstrom": 2.478, "share_of_its_oxygens_on_Si": 0.44, "share_of_its_oxygens_on_Hf": 0.33}}, "Si_O_Si_bridges": 43, "oxygens_on_one_Si": 11, "O_O_bonds": 0}, "structure_from_the_learned_potentials": {"cell_angstrom": [10.5, 10.5, 29.0], "elements": "Si Si Si O Si O Si O O O O Si Si Si Si O O Si O Si Si O O Si O Si O O Si O O Si O Si O Si Si O Si Si Si O O O O O O O O Si O O O O Si O O O O O O O O O O O O O O O O O O Hf Hf O O O O O O O O O Hf O O O O O O O O Hf O O O Hf O Hf O O Hf O Hf Hf Hf O O O Hf O O Hf Hf O O Hf O O Hf Hf O O O Hf Hf O O Hf Hf O Hf O O O O Hf Hf O O Hf O O O O O O O Sr O O Ac O Ac O Ac O Ac Ac Sr Ac O", "tags": "1011110001110111010111011010011010000100011100000101010010010000010101112111121121112221222121112212112211222222221122221121211112112121121212211111111111111111111", "positions_angstrom": [[3.126, 5.428, 10.99], [4.583, 10.281, 5.969], [5.891, 5.752, 10.996], [0.056, 10.33, 11.464], [8.456, 0.052, 15.943], [8.467, 3.864, 9.913], [7.96, 3.932, 8.355], [3.571, 0.845, 5.212], [2.392, 4.998, 7.474], [2.291, 2.149, 12.226], [5.923, 6.614, 9.619], [8.066, 5.568, 13.164], [2.43, 1.911, 5.728], [3.133, 1.094, 11.318], [4.753, 3.104, 10.24], [2.866, 0.99, 9.725], [4.439, 0.126, 7.572], [1.412, 3.562, 12.397], [9.932, 1.533, 7.228], [9.246, 3.616, 11.325], [9.038, 10.049, 10.794], [4.458, 5.997, 11.727], [4.771, 2.489, 8.75], [1.293, 9.205, 11.359], [5.945, 4.105, 10.725], [3.667, 1.329, 8.374], [2.944, 6.395, 9.719], [2.744, 3.464, 5.3], [8.448, 7.494, 6.526], [8.612, 6.718, 14.164], [1.121, 8.115, 12.501], [3.612, 7.319, 6.257], [2.074, 5.052, 12.175], [7.721, 10.218, 5.788], [0.664, 5.128, 5.608], [2.115, 6.365, 8.305], [6.062, 6.389, 7.995], [8.72, 2.386, 12.205], [2.249, 4.91, 5.849], [8.604, 1.15, 8.081], [9.87, 1.815, 5.624], [3.394, 3.955, 10.351], [1.136, 8.741, 9.779], [9.173, 8.499, 10.193], [9.361, 3.34, 5.287], [0.924, 1.578, 5.159], [7.606, 2.42, 7.897], [9.434, 7.773, 7.804], [8.337, 8.736, 5.486], [10.32, 7.874, 9.164], [4.711, 6.505, 7.135], [4.655, 1.834, 11.319], [7.852, 10.403, 7.401], [7.977, 10.162, 11.974], [9.651, 4.77, 6.03], [9.295, 4.494, 7.603], [0.596, 6.445, 8.936], [6.132, 10.405, 5.443], [3.072, 6.178, 5.2], [9.227, 5.034, 12.157], [4.128, 8.732, 5.67], [7.008, 7.414, 7.22], [8.808, 6.131, 5.696], [6.715, 4.896, 7.985], [2.352, 7.602, 7.266], [8.685, 0.178, 17.554], [8.712, 0.802, 5.045], [2.647, 10.11, 11.777], [2.51, 1.845, 7.356], [8.9, 0.671, 9.603], [6.976, 6.275, 12.068], [0.357, 3.377, 11.176], [8.493, 1.749, 23.882], [3.554, 7.121, 19.689], [8.907, 0.052, 19.62], [1.911, 8.539, 19.879], [7.156, 1.254, 19.941], [8.462, 3.5, 21.928], [8.92, 6.896, 18.392], [3.309, 3.634, 17.664], [0.808, 8.735, 23.955], [4.236, 5.242, 20.325], [5.533, 3.238, 18.856], [2.027, 6.086, 18.916], [4.617, 5.238, 22.412], [8.496, 8.742, 23.891], [8.46, 10.489, 21.936], [6.699, 5.451, 16.658], [5.737, 3.491, 22.115], [3.247, 1.742, 23.894], [8.465, 7.0, 21.926], [9.722, 1.806, 20.347], [0.492, 6.994, 22.126], [3.569, 3.437, 19.694], [3.523, 2.152, 15.625], [10.172, 5.29, 20.248], [3.248, 8.733, 23.882], [7.206, 6.991, 23.508], [0.852, 1.453, 16.004], [9.873, 5.246, 22.413], [7.383, 4.331, 13.901], [8.554, 1.438, 15.061], [7.201, 3.495, 23.508], [3.213, 6.971, 21.934], [7.884, 7.187, 20.001], [2.211, 0.096, 19.805], [9.873, 8.741, 22.425], [3.207, 10.494, 21.937], [3.208, 3.482, 21.928], [3.246, 5.229, 23.888], [9.873, 1.743, 22.42], [0.806, 1.744, 23.95], [0.803, 5.244, 23.946], [7.204, 10.493, 23.516], [5.648, 10.49, 19.577], [7.037, 5.422, 20.116], [0.485, 3.493, 22.129], [1.957, 10.489, 23.525], [6.057, 8.739, 23.94], [0.486, 10.491, 22.142], [0.028, 3.489, 19.385], [7.192, 3.459, 20.0], [6.052, 5.242, 23.937], [2.001, 5.268, 15.489], [8.493, 5.25, 23.879], [1.832, 3.34, 16.084], [4.905, 2.295, 17.073], [6.309, 2.641, 15.85], [1.797, 2.408, 19.709], [1.956, 6.985, 23.519], [0.436, 7.258, 19.083], [9.603, 8.609, 20.298], [4.616, 1.743, 22.418], [0.384, 0.028, 18.946], [6.054, 1.748, 23.941], [8.565, 3.45, 18.654], [7.145, 9.043, 19.431], [4.624, 8.737, 22.415], [0.879, 10.116, 16.927], [5.732, 10.492, 22.131], [0.391, 3.771, 17.449], [1.957, 3.489, 23.517], [5.738, 6.988, 22.117], [4.234, 1.47, 20.221], [5.158, 7.785, 15.216], [0.594, 8.071, 17.283], [7.135, 9.752, 15.512], [4.499, 8.964, 20.322], [9.774, 9.701, 15.421], [6.654, 8.58, 13.268], [4.736, 7.317, 18.133], [5.35, 0.413, 17.666], [0.698, 7.26, 14.741], [0.876, 3.351, 13.911], [6.907, 7.686, 16.889], [5.227, 0.044, 13.535], [6.615, 1.879, 13.367], [2.704, 10.456, 17.913], [4.161, 9.898, 15.484], [0.065, 0.97, 13.752], [4.25, 5.761, 16.344], [8.304, 3.944, 16.251], [1.868, 9.348, 15.255]]}, "structure_after_r2SCAN": {"cell_angstrom": [10.5, 10.5, 29.0], "elements": "Si Si Si O Si O Si O O O O Si Si Si Si O O Si O Si Si O O Si O Si O O Si O O Si O Si O Si Si O Si Si Si O O O O O O O O Si O O O O Si O O O O O O O O O O O O O O O O O O Hf Hf O O O O O O O O O Hf O O O O O O O O Hf O O O Hf O Hf O O Hf O Hf Hf Hf O O O Hf O O Hf Hf O O Hf O O Hf Hf O O O Hf Hf O O Hf Hf O Hf O O O O Hf Hf O O Hf O O O O O O O Sr O O Ac O Ac O Ac O Ac Ac Sr Ac O", "tags": "1011110001110111010111011010011010000100011100000101010010010000010101112111121121112221222121112212112211222222221122221121211112112121121212211111111111111111111", "positions_angstrom": [[3.032, 5.505, 10.958], [4.583, 10.281, 5.969], [5.784, 5.88, 10.906], [-0.136, 10.133, 11.464], [7.741, 0.433, 15.628], [8.405, 3.96, 9.891], [7.96, 3.932, 8.355], [3.571, 0.845, 5.212], [2.392, 4.998, 7.474], [2.248, 2.106, 12.121], [5.812, 6.758, 9.55], [7.826, 5.673, 12.953], [2.43, 1.911, 5.728], [3.308, 0.969, 11.485], [4.68, 3.26, 10.147], [3.148, 0.812, 9.812], [4.439, 0.126, 7.572], [1.356, 3.463, 12.244], [9.932, 1.533, 7.228], [9.164, 3.711, 11.286], [8.905, 9.916, 10.715], [4.375, 6.091, 11.702], [4.771, 2.489, 8.75], [1.191, 9.143, 11.226], [5.883, 4.286, 10.577], [3.667, 1.329, 8.374], [2.906, 6.531, 9.717], [2.744, 3.464, 5.3], [8.448, 7.494, 6.526], [8.345, 6.603, 14.175], [1.074, 7.848, 12.122], [3.612, 7.319, 6.257], [2.04, 4.964, 12.122], [7.721, 10.218, 5.788], [0.664, 5.128, 5.608], [2.115, 6.365, 8.305], [6.062, 6.389, 7.995], [8.501, 2.503, 12.096], [2.249, 4.91, 5.849], [8.604, 1.15, 8.081], [9.87, 1.815, 5.624], [3.334, 4.127, 10.15], [1.006, 8.831, 9.609], [9.07, 8.359, 10.164], [9.361, 3.34, 5.287], [0.924, 1.578, 5.159], [7.606, 2.42, 7.897], [9.434, 7.773, 7.804], [8.337, 8.736, 5.486], [10.283, 7.826, 9.158], [4.711, 6.505, 7.135], [4.622, 2.166, 11.32], [7.852, 10.403, 7.401], [7.78, 10.135, 11.813], [9.651, 4.77, 6.03], [9.295, 4.494, 7.603], [0.582, 6.405, 8.926], [6.132, 10.405, 5.443], [3.072, 6.178, 5.2], [9.123, 5.134, 12.115], [4.128, 8.732, 5.67], [7.008, 7.414, 7.22], [8.808, 6.131, 5.696], [6.715, 4.896, 7.985], [2.352, 7.602, 7.266], [7.661, 0.363, 17.234], [8.712, 0.802, 5.045], [2.419, 10.066, 11.767], [2.51, 1.845, 7.356], [8.898, 0.602, 9.571], [6.907, 6.534, 11.865], [0.241, 3.376, 11.063], [7.693, 1.83, 23.435], [2.786, 7.197, 19.205], [8.118, 0.132, 19.211], [1.124, 8.595, 19.477], [6.339, 1.305, 19.551], [7.663, 3.58, 21.48], [8.198, 6.983, 17.906], [2.703, 3.737, 17.248], [0.008, 8.816, 23.508], [3.497, 5.344, 19.887], [4.813, 3.322, 18.53], [1.228, 6.075, 18.606], [3.817, 5.318, 21.964], [7.696, 8.822, 23.444], [7.66, 10.569, 21.488], [6.012, 5.942, 16.204], [4.937, 3.571, 21.668], [2.447, 1.822, 23.446], [7.666, 7.08, 21.479], [8.936, 1.893, 19.91], [-0.307, 7.074, 21.679], [2.836, 3.539, 19.259], [3.017, 2.229, 15.234], [9.339, 5.371, 19.823], [2.448, 8.813, 23.435], [6.407, 7.071, 23.061], [0.371, 1.51, 15.799], [9.073, 5.326, 21.966], [6.921, 4.462, 13.471], [8.116, 1.849, 14.927], [6.401, 3.575, 23.061], [2.414, 7.051, 21.486], [7.136, 7.209, 19.511], [1.446, 0.153, 19.409], [9.073, 8.821, 21.977], [2.407, 10.575, 21.49], [2.408, 3.562, 21.481], [2.446, 5.309, 23.441], [9.074, 1.823, 21.973], [0.006, 1.824, 23.503], [0.004, 5.324, 23.498], [6.404, 10.573, 23.069], [4.842, 10.556, 19.076], [6.308, 5.455, 19.718], [-0.315, 3.573, 21.682], [1.158, 10.569, 23.078], [5.258, 8.819, 23.492], [-0.314, 10.571, 21.695], [-0.705, 3.586, 18.935], [6.497, 3.49, 19.598], [5.252, 5.322, 23.49], [1.478, 5.305, 15.167], [7.694, 5.33, 23.431], [1.263, 3.41, 15.793], [4.352, 2.46, 16.686], [5.746, 3.028, 15.552], [1.049, 2.508, 19.246], [1.156, 7.065, 23.071], [-0.306, 7.325, 18.644], [8.815, 8.677, 19.856], [3.816, 1.823, 21.97], [-0.404, 0.087, 18.517], [5.254, 1.828, 23.494], [7.836, 3.509, 18.218], [6.339, 9.074, 18.99], [3.824, 8.817, 21.968], [0.243, 10.137, 16.567], [4.932, 10.572, 21.684], [-0.299, 3.94, 17.039], [1.157, 3.569, 23.069], [4.939, 7.068, 21.67], [3.46, 1.533, 19.784], [4.523, 8.15, 14.657], [0.036, 8.08, 16.856], [6.402, 10.382, 14.876], [3.697, 9.054, 19.884], [8.991, 9.917, 15.292], [5.972, 8.804, 12.734], [3.898, 7.458, 17.633], [4.633, 0.5, 17.15], [0.297, 7.2, 14.33], [0.601, 3.285, 13.674], [6.186, 8.183, 16.432], [4.453, 0.273, 12.591], [6.29, 2.099, 13.177], [2.032, 10.443, 17.588], [3.368, 10.241, 14.77], [-0.382, 0.991, 13.528], [3.733, 5.972, 15.729], [7.751, 4.51, 15.936], [1.107, 9.546, 14.769]]}, "run_times": ["melt and quench of 2 cells with the learned potential PET-MAD, 64 runs (163 atoms): 2,123 to 6,211 s each on 4 vCPUs (AMD EPYC, Intel Xeon).", "r²SCAN relaxation, 128 runs (163 atoms): 343 to 2,501 s each on 16 vCPUs (AMD EPYC, Intel Xeon).", "HSE06 single point, 4 runs (163 atoms): 776 to 2,224 s each on 16 vCPUs (AMD EPYC, Intel Xeon)."]}